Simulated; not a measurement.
{"formula": "Pb7O4(BO3)Br3", "space_group": "C2/c", "property": "the band gap in LAK, TASK, mTASK or HLE17, semilocal stand-ins for a hybrid", "method": {"name": "a meta-GGA made for gaps, starting from the crystal as relaxed in r²SCAN", "program": "VASP 6.6.1", "settings": {"functional": "LAK"}, "run_in": "LAK", "in_general": "Each meta-GGA is self-consistent on the ground state's structure and magnetic order, without spin–orbit coupling. Against measured gaps, our mean signed errors for s–p semiconductors and for insulators over 4.5 eV were: TASK +0.1 and −0.5 eV, mTASK +0.4 and +0.5, LAK −0.2 and −2.4, HLE17 −0.3 and −1.7, and r²SCAN −0.6 and −2.5. All were low for oxides with empty d shells, and TASK averaged −0.7 in oxides and fluorides. VASP gives the levels, and our own scripts find the band edges. Any check in GPAW calls Libxc through a wrapper of our own for LAK and HLE17, and makes some of its PAW files afresh."}, "structure": {"cell": {"a": 16.476, "b": 8.943, "c": 21.545, "beta": 98.27}, "sites": [["Pb", "8f", 0.0316, 0.1526, 0.9477], ["Pb", "8f", 0.0387, 0.2394, 0.1138], ["Pb", "8f", 0.1109, 0.461, 0.5147], ["Pb", "8f", 0.115, 0.368, 0.6816], ["Pb", "8f", 0.1424, 0.2312, 0.283], ["Pb", "8f", 0.1885, 0.0654, 0.5773], ["Pb", "8f", 0.2315, 0.1677, 0.8543], ["B", "8f", 0.2173, 0.0039, 0.7143], ["O", "8f", 0.0155, 0.3468, 0.0187], ["O", "8f", 0.065, 0.0445, 0.0496], ["O", "8f", 0.1019, 0.2614, 0.5884], ["O", "8f", 0.1424, 0.4222, 0.1234], ["O", "8f", 0.1901, 0.1066, 0.1717], ["O", "8f", 0.2289, 0.031, 0.2776], ["O", "8f", 0.2317, 0.1463, 0.6945], ["Br", "4c", 0.25, 0.25, 0], ["Br", "4e", 0, 0.9641, 0.25], ["Br", "8f", 0.0737, 0.4627, 0.8491], ["Br", "8f", 0.1694, 0.1397, 0.4152]], "relaxed_in": "r²SCAN", "starting_structure": "a measured one from the Crystallography Open Database"}, "values": {"band_gap_in_LAK_in_eV": 2.4, "excess_of_the_least_direct_gap_over_the_band_gap_in_LAK_in_eV": 0.03}, "notes_on_the_results": {"notes": ["Band gap in LAK, by VASP, on the structure that r²SCAN gave: 2.40 eV, indirect, from a point near k = (0, 0.34, 0) to Γ. At their nearest, the two edges' k-points lie 0.24 Å⁻¹ apart. The least direct gap is 2.43 eV, at Γ. Here k is in the reciprocal axes of the conventional cell.", "Band gap in r²SCAN itself, by our DFT code in the ground state: 2.31 eV, indirect, from a point near k = (0.13, 0.4, 0) to Γ."]}, "run_times": {"this_calculation": ["VASP, LAK ground state and band-edge search (72 atoms, 9 k-points): 4.2 h on 16 vCPUs (Intel Xeon)."]}}